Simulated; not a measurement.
{"formula": "BaCa2Ti2O7", "space_group": "I4/mmm", "property": "point defect", "of": {"defect": "O vacancy", "site": ["O", "4e", 0, 0, 0.2989]}, "method": {"name": "DD-RSH-CAM supercell at one k-point, with the atoms held where r²SCAN left them after a search in PBEsol, and corrected for its size", "program": "VASP 6.6.1, with our DFT code for the band gap and the permittivities, and pydefect 0.10.1 for the correction", "known_error": "Seven anion vacancies' levels were 0.2 eV from measured ones on average."}, "notes": ["A shallow level's depth isn't the hybrid's own, since the model takes its mass and permittivity from the study in r²SCAN.", "The remaining notes are on the crystal's structure and ground state.", "The gap in r²SCAN is typically 20 to 30% too narrow, by our tests."], "caution": "Some of these results are doubtful; see the notes after them.", "values": {"host_band_gap_eV": 4.38, "stable_charges": [2, 1, 0], "further_charges_may_be_stable": true, "transition_levels": [{"charges": "+2/+1", "above_valence_band_eV": 4.38, "below_conduction_band_eV": 0.0, "kind": "shallow donor"}, {"charges": "+1/0", "above_valence_band_eV": 4.38, "below_conduction_band_eV": 0.0, "kind": "shallow donor"}]}, "structure": {"cell": {"a": 3.914, "c": 19.777}, "sites": [["Ba", "2a", 0, 0, 0], ["Ca", "4e", 0, 0, 0.1855], ["Ti", "4e", 0, 0, 0.3945], ["O", "2b", 0, 0, 0.5], ["O", "4e", 0, 0, 0.2989], ["O", "8g", 0, 0.5, 0.1052]], "relaxed_in": "r²SCAN", "starting_structure": "a calculated one, made by putting other elements into a structure from the Materials Project or the Crystallography Open Database and relaxing it with the learned potential PET-OMat"}, "ground_state": {"method": "r²SCAN", "program": "our DFT code", "energy_above_hull_meV_per_atom": 26, "magnetic_order": "none"}, "notes_on_the_results": {"notes": ["The perfect crystal gains by a distortion that a defect or a carrier set off in another calculation, so it is probably unstable at 0 K, and these numbers are for the undistorted form.", "Charges from +2 to 0 were calculated, in a supercell of 108 atoms whose images lie 11.7 Å apart. There, at one mean-value k-point, away from Γ, VASP relaxed eight defect structures with PBEsol, and then, with r²SCAN, the best at each charge that the defect held. A relaxation stops, often at its first step in the second functional, once it is predicted to gain under 4 meV more in the first or 8 meV in the second, and that gain is counted. One that runs out of steps may have up to 50 meV left. The size correction (after Kumagai and Oba) uses a static permittivity taken as 37 to over 200 by axis. In our DFT code's perturbation theory with r²SCAN a polar vibration is imaginary, at 28i cm⁻¹, so the crystal has no static permittivity of its own, and that vibration is taken as real and very soft. Of three sites it is on the one that is lowest at a charge of +2, by 0.06 and 0.27 eV in PBEsol. Its other charges were started only there, and on another site its levels may differ.", "VASP then ran DD-RSH-CAM on two of the defect's structures and on the perfect cell, with the atoms held. Those are the states that were stable in r²SCAN or might become so, and the hybrid hasn't tested any other charge. The valence-band top is the perfect cell's highest level, moved by r²SCAN's step from its k-point to the true top, and the gap of 4.4 eV is DD-RSH-CAM's by our DFT code. DD-RSH-CAM's share of exact exchange falls from 100% at short range to 20% at long range, which is the inverse of the crystal's electronic permittivity, and is half way between at 0.3 Å. Where a band edge is made of d levels whose shell isn't full, DD-RSH-CAM's gap can be far too wide: by 1 to 3 eV in the monoxides from MnO to NiO (Liu et al., 2020, J. Phys.: Condens. Matter 32, 015502). In our tests it is 0.7 eV too wide in TiO₂, whose shell is empty, and in LiCoO₂, whose cobalt has no moment, it is 6.5 eV where HSE06 gives 4.2.", "As the Fermi level rises through the gap, the defect's charge goes from +2 to +1, then 0. (+2/+1) is shallow: no deeper state of its electron was found, and a hydrogen-like model with a calculated band mass of 0.66 free-electron masses binds it by under 0.01 eV. (+1/0) is shallow: no deeper state of its electron was found, and a hydrogen-like model with a calculated band mass of 0.66 free-electron masses binds it by under 0.01 eV. No negative state was found to be stable in the gap.", "Counting from the valence-band top, the study from r²SCAN's energies, in HSE06's gap of 3.3 eV, has (+2/+1) shallow, under 0.01 eV from the conduction-band bottom by a hydrogen-like model; (+1/0) shallow, under 0.01 eV from the conduction-band bottom by a hydrogen-like model.", "At a charge of +2, its nearest Ti (at first 1.89 Å away) moves about 0.1 Å outwards, and its nearest Ca (at first 2.24 Å away) moves about 0.1 Å outwards.", "In DD-RSH-CAM some of the charge is in a band at a charge of +1, so that state is left out.", "At a charge of +2, DD-RSH-CAM leaves a force of 1.3 eV/Å, net of any in the perfect cell, on an atom, so that state might gain up to some tenths of an eV by relaxing.", "No run was made at a negative charge, since the search stops where PBEsol shows no level of the defect's own for more electrons, so such a state isn't ruled out.", "These further numbers aren't settled. A state at a charge of +1 isn't counted, since some of the charge is in a band. If it is counted, then by DD-RSH-CAM's own states, at +2 and +1, (+2/+1) lies 0.18 eV below the conduction-band bottom. The energy of so spread an electron depends on the cell. At its one k-point, the perfect crystal's lowest empty level lies 0.17 eV above the conduction-band bottom, and the electron gains up to 0.32 eV by exchange with itself."]}, "run_times": {"this_property": ["Our DFT code, r²SCAN DFPT permittivity and Born charges with their ground state (12 atoms, 100 k-points, further k-points of its own for the field's response): 11 s on 16 vCPUs (AMD EPYC).", "Our DFT code, RPA@r²SCAN dielectric matrix at one q-point with its ground state (12 atoms, 9 k-points, 632 empty bands, 150 eV screening cutoff): 19 s on 16 vCPUs (Intel Xeon).", "Our DFT code, DD-RSH-CAM single point (12 atoms, 64 k-points): 14 min on 16 vCPUs (Intel Xeon).", "Our DFT code, r²SCAN single point (12 atoms, 64 k-points): 10 s on 4 vCPUs (Intel Xeon Platinum 8259CL).", "Our DFT code, HSE06 single point (12 atoms, 64 k-points): 9.5 min on 16 vCPUs (Intel Xeon 6975P-C).", "Our DFT code, r²SCAN single point with band energies (12 atoms, 144 k-points, bands at 4 k-points): 5 s on 4 vCPUs (AMD EPYC 9R45).", "Our DFT code, r²SCAN DFPT Γ-point phonons, permittivity and Born charges with their ground state (12 atoms, 100 k-points, further k-points of its own for the field's response): 47 s on 4 vCPUs (AMD EPYC 9R45).", "pydefect, finite-size charge corrections, 9 runs: 2 to 4 s each on 4 vCPUs, summing to 29 s.", "Its runs, timed or not, include those on the perfect crystal, and the semilocal search for the defect's structures."]}}